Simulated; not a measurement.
{"property": "hyperfine couplings of a paramagnetic defect, as ESR and ENDOR would see them", "host": "α-quartz SiO₂", "formula": "SiO2", "defect": "an interstitial N", "symbol": "N_i", "charge": -2, "spin_S": "1/2", "method": "Every coupling is calculated by DFT, and not measured, in the plane-wave PAW program VASP 6.6.1 (a patched build), with the tensors as in Szász, Hornos, Marsman and Gali (Phys. Rev. B 88, 075202). Each is under its method's name: the screened hybrid HSE06; DD-PBE0, an unscreened hybrid with a share of 1/ε∞ = 0.417 of exact exchange (with ε∞ from r²SCAN in our DFT code); the meta-GGA r²SCAN; or the GGA PBEsol. With less exact exchange a trapped carrier tends to spread further. The cell has 144 sites, on r²SCAN's lattice from our DFT code, with the Γ point alone, a cutoff of 400 eV and the PAW files N, O and Si_GW. The starting structure and the spin came from an earlier search over sites, shapes and spins, in r²SCAN and HSE06 in our DFT code. HSE06 relaxed it at that spin, aiming at forces under 0.05 eV/Å. Each method was then made self-consistent at that one structure and spin, from HSE06's orbitals. The contact term includes VASP's perturbative term for the core's polarisation at N and O, which VASP finds with a GGA's potential in every method. It leaves out the frozen core's polarisation at Si. The calculation is scalar-relativistic, with no spin–orbit coupling, and so has no g shift and no orbital term. It has no vibrations either. Nuclear spins, moments and abundances are from EasySpin's table, after Stone (IAEA INDC(NDS)-0658 and 0650).", "lab_check": "For nuclei other than transition-metal guests' own, the method passed its check against 73 measured couplings of 45 centres: HSE06's median error in a coupling's size was 7%, with 65 within 30%. DD-PBE0's was 7%, r²SCAN's 10% and PBEsol's 19%. HSE06's median error in 16 measured quadrupole couplings' sizes was 8%, and 58 of 71 centres had the point group of their source's model. Signs weren't checked, and many of the measured values were read from abstracts or from others' tables. Another 8 measured centres have no finished calculation.", "known_error": "In tests in HSE06 on a few centres, the largest coupling of the atom with the most spin changed by up to 7% in a cell twice as large (5 centres, in SiC, AlN, Si₃N₄ and HfO₂), by up to 3% with a higher cutoff and finer grids (9 centres), and by under 1% when relaxed further (10). In the first two of those tests, weaker couplings changed by up to 11% and 6%. All of those were at the Γ point. For five more centres in smaller cells of InGaZnO₄, In₂O₃ and ZnO, three of them at a mean-value point, the higher cutoff and finer grids changed none by over 4%. In narrower gaps the spin reaches further, and the errors are larger: for Se⁺ in Si, in PBEsol, 512 sites on a mesh changed the nearest Si's coupling by about 20%, and a weaker one by over a factor of two. Each PAW file was tested on a few small radicals or free ions, against all-electron X2C in PySCF in the same functional, with the coupling's operator by our own code. Each isotope below has VASP's error in a for the worst test with s-like spin, and for the worst with pure p or d spin, whose a comes from polarisation alone, where there was such a test. Those errors are percentages of the all-electron HSE06 value, and a positive one lies on the side away from zero. With p or d spin, much of r²SCAN's and PBEsol's difference from HSE06 in a is this error in the core's treatment, so b and the atoms' spins compare the functionals more fairly. The field gradients weren't tested in that way. Quadrupole couplings of B, Zn, Ga, Ge and In may be somewhat off. Searching 47 defects again, with three times the random moves, found a state that was over 0.1 eV lower at 5 of their 154 stable charges (3%), all in oxides.", "definitions": "Couplings are for H = S·A·I, with the state's whole spin S, and include the sign of the isotope's magnetic moment. The isotropic part a is the contact term. The axial part b is half of the dipolar principal value of largest size, so an axial tensor has a + 2b along its axis and a − b across it. At g = 2, 28.0 MHz splits a line by 1 mT. Vzz is the electric field gradient's principal value of largest size, and η is |Vxx − Vyy|/|Vzz|. In the methods other than HSE06, b and Vzz are from the principal values whose axes lie nearest to HSE06's. An atom's spin is the net spin, in electrons, of all the space that is nearer to it than to any other atom, so a vacancy's is shared among its neighbours. The parts by angular momentum are those within its PAW sphere, which misses much of a diffuse orbital and can take in some of a neighbour's. Places are in Å from the defect's middle. They and the axes are in the Cartesian frame of the primitive cell below. A small v is a vacancy.", "notes": ["In the search this charge was never the lowest, at any Fermi level in the gap, so it would be seen only out of equilibrium, as after light or irradiation."], "structure_in_HSE06": {"in_words": "One O lies between the sites, with 2 Si at 1.71 to 1.76 Å and 1 N at 2.14 Å. One N lies 0.71 Å from a 2-fold site of O, with 2 Si at 1.73 to 1.76 Å and 1 O at 2.14 Å. Those two atoms are 2.14 Å apart.", "atoms_as_element_x_y_z_spin": ["O 0.24 0.60 -0.85 0.25", "N -0.24 -0.60 0.85 0.72", "Si 0.77 0.83 0.76 0.00", "Si -0.17 -1.10 -0.80 0.00"]}, "spin_on_all_atoms_by_element": {"HSE06": {"N": 0.72, "O": 0.29, "Si": 0.0}, "DD-PBE0": {"N": 0.75, "O": 0.26, "Si": -0.01}, "r²SCAN": {"N": 0.7, "O": 0.3, "Si": -0.01}, "PBEsol": {"N": 0.66, "O": 0.34, "Si": 0.01}}, "isotopes": {"¹⁷O": {"I": "5/2", "γ/2π_MHz/T": -5.774, "Q_barn": -0.0256, "natural_abundance_percent": 0.038, "tests_on_radicals": {"with s-like spin": {"all_electron_a_in_HSE06_MHz": -275, "VASP's_error_percent": {"HSE06": 3, "r²SCAN": 15, "PBEsol": 6}}, "with pure p spin": {"all_electron_a_in_HSE06_MHz": -58.8, "VASP's_error_percent": {"HSE06": 5, "r²SCAN": 69, "PBEsol": 19}}, "VASP's_error_in_b_in_HSE06_percent": 2}}, "¹⁴N": {"I": "1", "γ/2π_MHz/T": 3.078, "Q_barn": 0.02044, "natural_abundance_percent": 99.632, "tests_on_radicals": {"with s-like spin": {"all_electron_a_in_HSE06_MHz": 127, "VASP's_error_percent": {"HSE06": 2, "r²SCAN": 13, "PBEsol": 5}}, "with pure p spin": {"all_electron_a_in_HSE06_MHz": 26.2, "VASP's_error_percent": {"HSE06": 6, "r²SCAN": 67, "PBEsol": 22}}, "VASP's_error_in_b_in_HSE06_percent": 3}}, "²⁹Si": {"I": "1/2", "γ/2π_MHz/T": -8.465, "natural_abundance_percent": 4.6832, "tests_on_radicals": {"with s-like spin": {"all_electron_a_in_HSE06_MHz": -416, "VASP's_error_percent": {"HSE06": 1, "r²SCAN": -5, "PBEsol": 2}}, "with pure p spin": {"all_electron_a_in_HSE06_MHz": -145, "VASP's_error_percent": {"HSE06": 3, "r²SCAN": -15, "PBEsol": 8}}, "VASP's_error_in_b_in_HSE06_percent": -1}}}, "about_the_shells": "No symmetry was imposed on the runs. The approximate point group has those of the crystal's operations that keep the nearby atoms within 0.07 Å (0.2 Å in a flexible network, if its bonds match), and the main spins and their couplings within 15%, in HSE06 or on a mesh if one was run. Spins and tensors are averaged over it, since the supercell and its k-point often have less symmetry than the defect. Where they split like nuclei by more than that, the group found is too low. A shell is the nuclei of one element that lie about as far from the defect's middle and whose principal values match within about 5% of the largest, by symmetry or by chance. Its values are their mean, and its place, neighbours and axis are those of one of them. Only the defect's own atoms, those with the most spin and the most strongly coupled are given, and none that lies nearly as close to the defect's image in the next cell. The values are for one frozen structure, whose spin can be gathered on fewer atoms than ESR finds. A real centre that hops or tunnels between like distortions shows their average, and one on another of the host's sites may differ.", "approximate_point_group": "C1", "shells": [{"nucleus": "¹⁷O", "count": 1, "role": "the defect's own", "place_Å": "0.24 0.60 -0.85", "from_the_nearest_atom_with_the_most_spin_Å": 2.14, "neighbours": "2 Si at 1.71 to 1.76 Å", "spin_on_each_atom": {"HSE06": 0.254, "DD-PBE0": 0.229, "r²SCAN": 0.263, "PBEsol": 0.286}, "spin_in_its_sphere_in_HSE06": {"s": 0.005, "p": 0.221}, "isotropic_a_MHz": {"HSE06": -23.7, "DD-PBE0": -31.8, "r²SCAN": -37.1, "PBEsol": -14.5}, "core's_part_of_a_in_HSE06_MHz": 38.0, "axial_b_MHz": {"HSE06": -45.0, "DD-PBE0": -41.7, "r²SCAN": -46.2, "PBEsol": -47.8}, "principal_values_in_HSE06_MHz": [-114, 21.7, 20.9], "axis_of_b_in_HSE06": "-0.51 -0.44 0.74", "quadrupole_coupling_eQVzz/h_MHz": {"HSE06": 4.3, "DD-PBE0": 4.14, "r²SCAN": 4.26, "PBEsol": 4.39}, "η_in_HSE06": 0.15}, {"nucleus": "¹⁴N", "count": 1, "role": "the defect's own and the one with the most spin in HSE06", "place_Å": "-0.24 -0.60 0.85", "neighbours": "2 Si at 1.73 to 1.76 Å", "spin_on_each_atom": {"HSE06": 0.717, "DD-PBE0": 0.753, "r²SCAN": 0.705, "PBEsol": 0.658}, "spin_in_its_sphere_in_HSE06": {"s": 0.016, "p": 0.475}, "isotropic_a_MHz": {"HSE06": 18.1, "DD-PBE0": 21.8, "r²SCAN": 39.9, "PBEsol": 14.9}, "core's_part_of_a_in_HSE06_MHz": -35.0, "axial_b_MHz": {"HSE06": 34.7, "DD-PBE0": 36.1, "r²SCAN": 34.8, "PBEsol": 31.2}, "principal_values_in_HSE06_MHz": [87.5, -17.2, -16.1], "axis_of_b_in_HSE06": "0.17 -0.69 0.70", "quadrupole_coupling_eQVzz/h_MHz": {"HSE06": 4.39, "DD-PBE0": 4.65, "r²SCAN": 4.31, "PBEsol": 3.9}, "η_in_HSE06": 0.35}, {"nucleus": "²⁹Si", "count": 1, "place_Å": "0.77 0.83 0.76", "from_the_nearest_atom_with_the_most_spin_Å": 1.76, "neighbours": "4 O at 1.68 to 1.74 Å and 1 N at 1.76 Å", "spin_on_each_atom": {"HSE06": -0.003, "DD-PBE0": -0.005, "r²SCAN": -0.004, "PBEsol": -0.001}, "spin_in_its_sphere_in_HSE06": {"s": -0.004, "p": -0.001, "d": 0.004}, "isotropic_a_MHz": {"HSE06": 36.0, "DD-PBE0": 40.7, "r²SCAN": 33.0, "PBEsol": 27.8}, "axial_b_MHz": {"HSE06": -3.39, "DD-PBE0": -3.51, "r²SCAN": -3.15, "PBEsol": -3.11}, "principal_values_in_HSE06_MHz": [40.1, 38.8, 29.2], "axis_of_b_in_HSE06": "0.62 0.68 -0.40"}, {"nucleus": "²⁹Si", "count": 1, "place_Å": "-0.17 -1.10 -0.80", "from_the_nearest_atom_with_the_most_spin_Å": 1.73, "neighbours": "4 O at 1.68 to 1.76 Å and 1 N at 1.73 Å", "spin_on_each_atom": {"HSE06": -0.001, "DD-PBE0": -0.003, "r²SCAN": -0.002, "PBEsol": 0.002}, "spin_in_its_sphere_in_HSE06": {"s": -0.004, "p": -0.001, "d": 0.005}, "isotropic_a_MHz": {"HSE06": 34.5, "DD-PBE0": 39.2, "r²SCAN": 32.0, "PBEsol": 25.5}, "axial_b_MHz": {"HSE06": -3.75, "DD-PBE0": -3.94, "r²SCAN": -3.48, "PBEsol": -3.34}, "principal_values_in_HSE06_MHz": [39.8, 36.7, 27.0], "axis_of_b_in_HSE06": "-0.45 0.05 0.89"}, {"nucleus": "¹⁷O", "count": 1, "place_Å": "-1.28 -0.84 3.51", "from_the_nearest_atom_with_the_most_spin_Å": 2.87, "neighbours": "2 Si at 1.60 Å", "spin_on_each_atom": {"HSE06": 0.008, "DD-PBE0": 0.007, "r²SCAN": 0.009, "PBEsol": 0.01}, "spin_in_its_sphere_in_HSE06": {"p": 0.004}, "isotropic_a_MHz": {"HSE06": -3.53, "DD-PBE0": -3.4, "r²SCAN": -4.14, "PBEsol": -3.92}, "core's_part_of_a_in_HSE06_MHz": 0.73, "axial_b_MHz": {"HSE06": -1.29, "DD-PBE0": -1.24, "r²SCAN": -1.43, "PBEsol": -1.39}, "principal_values_in_HSE06_MHz": [-6.11, -2.27, -2.23], "axis_of_b_in_HSE06": "-0.49 0.07 0.87", "quadrupole_coupling_eQVzz/h_MHz": {"HSE06": -5.73, "DD-PBE0": -5.83, "r²SCAN": -5.49, "PBEsol": -5.43}, "η_in_HSE06": 0.22}, {"nucleus": "¹⁷O", "count": 1, "place_Å": "2.34 -2.14 1.60", "from_the_nearest_atom_with_the_most_spin_Å": 3.1, "neighbours": "2 Si at 1.59 to 1.62 Å", "spin_on_each_atom": {"HSE06": 0.005, "DD-PBE0": 0.005, "r²SCAN": 0.005, "PBEsol": 0.006}, "spin_in_its_sphere_in_HSE06": {"p": 0.002}, "isotropic_a_MHz": {"HSE06": -3.09, "DD-PBE0": -3.0, "r²SCAN": -3.65, "PBEsol": -3.53}, "core's_part_of_a_in_HSE06_MHz": 0.33, "axial_b_MHz": {"HSE06": -0.74, "DD-PBE0": -0.75, "r²SCAN": -0.81, "PBEsol": -0.74}, "principal_values_in_HSE06_MHz": [-4.58, -2.37, -2.31], "axis_of_b_in_HSE06": "0.92 -0.32 0.24", "quadrupole_coupling_eQVzz/h_MHz": {"HSE06": -5.56, "DD-PBE0": -5.65, "r²SCAN": -5.31, "PBEsol": -5.28}, "η_in_HSE06": 0.08}, {"nucleus": "¹⁷O", "count": 1, "place_Å": "1.73 0.41 2.15", "from_the_nearest_atom_with_the_most_spin_Å": 2.57, "neighbours": "2 Si at 1.58 to 1.74 Å", "spin_on_each_atom": {"HSE06": 0.004, "DD-PBE0": 0.003, "r²SCAN": 0.005, "PBEsol": 0.006}, "spin_in_its_sphere_in_HSE06": {"p": 0.004}, "isotropic_a_MHz": {"HSE06": 2.14, "DD-PBE0": 2.3, "r²SCAN": 2.19, "PBEsol": 2.13}, "core's_part_of_a_in_HSE06_MHz": 0.7, "axial_b_MHz": {"HSE06": -1.34, "DD-PBE0": -1.26, "r²SCAN": -1.52, "PBEsol": -1.61}, "principal_values_in_HSE06_MHz": [3.53, 3.43, -0.53], "axis_of_b_in_HSE06": "0.66 0.75 0.04", "quadrupole_coupling_eQVzz/h_MHz": {"HSE06": -4.86, "DD-PBE0": -4.94, "r²SCAN": -4.62, "PBEsol": -4.61}, "η_in_HSE06": 0.54}, {"nucleus": "²⁹Si", "count": 1, "place_Å": "-0.19 3.13 2.61", "from_the_nearest_atom_with_the_most_spin_Å": 4.13, "neighbours": "4 O at 1.58 to 1.63 Å", "spin_on_each_atom": {"HSE06": 0.0, "DD-PBE0": 0.0, "r²SCAN": 0.0, "PBEsol": 0.0}, "isotropic_a_MHz": {"HSE06": 1.21, "DD-PBE0": 1.24, "r²SCAN": 1.26, "PBEsol": 1.01}, "axial_b_MHz": {"HSE06": -0.14, "DD-PBE0": -0.15, "r²SCAN": -0.14, "PBEsol": -0.14}, "principal_values_in_HSE06_MHz": [1.38, 1.32, 0.92], "axis_of_b_in_HSE06": "0.02 0.89 0.46"}], "agreement_between_methods": {"about": "Each is against HSE06. The overlap is 1 − Σ|s − s′|/Σ(|s| + |s′|) over all atoms, and is 1 where their spins are the same. The counts and the mean are over the shells above that have a principal value of 5 MHz or more in HSE06, and the mean is of the changes' sizes, in the principal value whose axis lies nearest to that of HSE06's largest.", "DD-PBE0": {"overlap_of_the_atoms'_spins": 0.96, "shells_with_the_same_sign_of_a": "5 of 5", "same_strongest_shell": true, "mean_change_in_the_largest_principal_value_percent": 7}, "r²SCAN": {"overlap_of_the_atoms'_spins": 0.99, "shells_with_the_same_sign_of_a": "5 of 5", "same_strongest_shell": true, "mean_change_in_the_largest_principal_value_percent": 14}, "PBEsol": {"overlap_of_the_atoms'_spins": 0.94, "shells_with_the_same_sign_of_a": "5 of 5", "same_strongest_shell": true, "mean_change_in_the_largest_principal_value_percent": 14}}, "host_crystal": {"space_group": "P3_221", "primitive_cell_Å": ["4.9192 0.0000 0.0000", "-2.4596 4.2602 0.0000", "0.0000 0.0000 5.4160"], "supercell_matrix": [[-2, 1, 0], [-2, -3, 0], [2, 1, 2]], "nearest_image_Å": 13}, "run_times": ["a rough start in PBEsol or PBEsol+U, an HSE06 relaxation, and the couplings in HSE06 and then in the three other methods, in VASP (145 atoms): 5,031 s on 16 vCPUs (AMD EPYC)."]}